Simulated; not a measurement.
{"film": "amorphous In–Hf–Zn oxide (In:Hf:Zn = 3:1:2)", "defect": "one H in an oxygen vacancy", "series": "Single H atoms in oxygen vacancies in amorphous In–Hf–Zn oxide (In:Hf:Zn = 3:1:2), from site to site", "method": "Plane-wave PAW DFT in our DFT code, at the one k-point (¼, ¼, ¼) and at the film's own fixed lattice. r²SCAN found the structures, with the middle of a smooth cutoff at 330 eV in the searches and then at 540 eV. HSE06, DD-PBE0 and HISS are single points at those structures, at 510 eV. DD-PBE0 has 1/ε∞ = 0.251 of exact exchange, by the film's calculated ε∞, and HISS is a double range-separated hybrid. An even number of electrons was relaxed without spin, and then tested for a lower magnetic state in r²SCAN, but in the hybrids only at saddles with a narrow gap. \"HSE06, relaxed\" is no single point, but has each structure converged again in HSE06. At each charge DFT relaxed starting structures about the site, and for a full shell that stayed there a learned potential proposed more. The lowest form at the site was taken, which needn't be the lowest in the cell. Where hops were searched, it then settled, step by step, into any lower minimum that it reaches with its electrons kept, either over less than 0.2 eV or, if that minimum is no hop away, by a way no higher than its lowest hop. Values are for the settled form unless they say otherwise. Only forms with the H on metal were searched, and a hydroxyl beside trapped electrons may lie lower, as one did by 1.1 eV in r²SCAN in a cell of amorphous SnO₂. Further electrons count as the defect's if a metal within 4.2 Å of the H has a good share of them, so their trap may be a new bond beside it. Some starts at −1 moved metals, an O or the H by 1 to 3 Å to make room for one, and how fast such a form arises is unknown. The learned potential followed up only the first round of those starts, and only where that gave a new or lower form. A formation energy has the Fermi level at the conduction edge, counts O from ½O₂ and H from ½H₂ at rest, and has Kumagai and Oba's correction for a charge's images. A level (q/q′) is the Fermi level at which those charges tie. Levels are counted from the same method's conduction edge in the perfect cell, with its atoms at rest, so a negative one is in the gap and a positive one in the band. That edge is at Γ, from a 2×2×2 mesh. Electrons that spread over more than a quarter of the atoms are the band's, and give no value. Atoms' shares and charges, lengths and harmonic wavenumbers are r²SCAN's. A free energy adds the ideal gas and three modes for each atom that comes or goes, and no other change in the film's vibrations or edges. To see whether the glass itself had relaxed, each full shell's form was undone, with any missing O put back in the best of up to 25 holes. A form one hop away wasn't, and may include such a gain. It's the end of one of the lowest few hops, and others may end lower. A metal counts as bonded to O and to H within 2.65 and 2.45 Å for In, 2.75 and 2.45 Å for Hf and 2.5 and 2.25 Å for Zn. A bond to O is broken or made if it passes that by 0.15 Å on both sides. Coordinates are in Å from the O, the vacant site, the H or the middle of two H.", "film's_making": "The film is modelled by 6 cubic and periodic cells of 145 atoms, with no surface and no hydrogen of their own. They're fully oxidised (In at +3, Hf at +4, Zn at +2), so no cation dopes them, and they have no carriers. A learned potential cooled each from a melt, at 30 K/ps from 1,900 to 700 K, at no pressure. Its cations began mixed at random, and cells so small can't show whether they would separate. 1 more of this film's cells was dropped for beginning to crystallise. r²SCAN relaxed the cells to zero pressure, though a cube keeps a shear stress, mostly of 1 to 2 GPa, and aged them: it put a vacancy (neutral, and +2) or a proton at each O, or a hydride beside each metal atom, relaxed, undid that and relaxed again, and kept forms that were over 0.04 eV lower with no O–O or metal–metal bond. A wider search can still find lower ones. A sputtered or ALD film isn't made so, and its structure may differ.", "known_errors": "A random sample of defects was repeated, across some tens of amorphous oxides of In or Sn with various other cations. At the same structures, 34 r²SCAN levels differed in VASP by 0.03 eV, and 70 formation energies by 0.05 (root mean squares; 2 and 4% of the gap). From each method's conduction edge, 136 levels lay on average 0.53 eV higher in r²SCAN than in the RPA with G₀W₀'s edge, and 0.38 higher in HSE06 (20 and 14% of G₀W₀'s gap). DD-PBE0's and HISS's differed from the RPA's by 2 and 4% of it (root mean squares), though their gaps are 19 and 23% wider. None of those was a one-electron level, or that of a hydroxyl's own search. The following tests are of the same methods in amorphous In–Ga–Zn oxides, and not in this film. At 34 sites r²SCAN's search was repeated with twice the effort and another seed. Of their 60 forms, 49 kept their energy within 0.05 eV. Seven came out lower, by up to 0.4 eV (about 30% of r²SCAN's gap), and four higher, by up to 0.75. Forms in five compositions were relaxed again in cells eight times as large, in r²SCAN at the lower cutoff and with no new search. Some bare vacancies then gave their electrons to the band, and fell by 0.4 to 1.5 eV (30% of r²SCAN's gap or more), so the small cell can hold forms that a film wouldn't. They were all three neutral ones whose filled level lay within 0.3 eV of the conduction edge, three of 13 from there to 0.7, and seven of nine at +1 within 0.6, but none of 13 deeper forms. With electrons kept at the defect, 39 levels moved by 0.05 eV (root mean square; 4% of that gap), and 81 formation energies by 0.06, but 20 others, in which more than five atoms move over 0.5 Å, by 0.18 (15%). Those tests were made before starts that rearrange the film were added at −1. With about twice the starts, that form's energy then stayed within 0.05 eV at 11 of 16 sites, fell at two, by up to 0.7 eV (about half of r²SCAN's gap), and rose at three, by up to 0.5. In cells eight times as large, 20 forms with two electrons trapped beside one H were relaxed again too. Five of the nine whose filled level lay over r²SCAN's conduction edge or within 0.3 eV of it gave them to the band, but none of 11 deeper ones. With their electrons kept, their levels moved by 0.05 eV (root mean square; 3% of r²SCAN's gap).", "lab_check": "Nothing that this method gives for defects in this film has been checked against measurements. Against six measured amorphous oxides with Sn or Mg, HSE06's gaps were on average 31% too narrow, and HISS's and DD-PBE0's 12 and 15% off (root mean squares). What follows is of the same method in oxides of In, Ga and Zn alone. We found no measured thermodynamic level or formation energy of this defect in an amorphous film, so those and their trends with composition are unchecked. In crystalline ZnO, r²SCAN makes H on an O site a shallow donor, as is observed. Five of hydrogen's harmonic wavenumbers in crystalline ZnO and In₂O₃ were 5.3% from measured ones in r²SCAN (root mean square, with the stretches' anharmonicity taken out), which just misses our bar of 5%. This defect's two were 8% low and 5% high. HSE06's gap of amorphous InGaZnO₄ is 21% under measured ones, and DD-PBE0's and HISS's are 8 to 9% over.", "cell": {"atoms": "In30 Hf10 Zn20 O85", "side_Å": 12.2, "film's_density_g/cm³": 7.16}, "site": "cell 1, site 124 (In2Hf), an O that was chosen at random, apart from its cell's others", "that_O_in_the_perfect_film": {"its_metals_(and_how_many_O_each_has)": "In at 2.06 Å (6 O), Hf at 2.09 Å (6 O), In at 2.13 Å (5 O)", "Bader_charge_e": -1.31, "electron's_potential_energy_over_the_mean_at_O_eV": 0.14, "atoms_within_3.5_Å_xyz": "O 0.00 0.00 0.00; In 1.15 0.23 -1.70; Hf -1.73 1.09 -0.43; In 0.71 -1.84 0.80; O -1.72 1.27 1.78; O -1.04 1.13 -2.34; O 1.96 -1.87 -0.97; O -2.93 -0.54 -0.36; O -0.64 2.94 -0.07; O 2.99 0.49 -0.53; O -1.00 -2.25 1.86; In -0.02 2.49 1.99; O 2.12 -0.96 2.20; Zn -2.70 -1.83 1.12"}, "cell's_gap_eV": {"r²SCAN": 1.52, "HSE06": 2.61, "DD-PBE0": 3.32, "HISS": 3.49, "HSE06, relaxed": 2.67}, "calculated_static_permittivity_in_the_correction": 17.2, "charges": [{"charge": "+1", "starting_structures": "27", "hydrogen_is": "H on metal", "hydrogen": [{"nearest_O_Å": 2.671, "its_metals": "In at 1.98 Å (5 O), In at 2.24 Å (4 O), Hf at 2.28 Å (5 O)", "Bader_charge_e": -0.55}], "from_the_chosen_site_Å": 0.18, "film's_change": {"furthest_move": "O by 0.77 Å", "move_over_0.5_Å": "3 O, 1 Zn and 1 Hf", "bonds_broken": "2 In–O, 1 Hf–O and 1 Zn–O", "bonds_made": "1 Hf–O and 1 Zn–O"}, "atoms_within_3.5_Å_xyz": "H 0.00 0.00 0.00; In 0.97 0.04 -1.73; In 0.71 -1.98 0.77; Hf -1.98 1.01 -0.49; O 1.39 -1.96 -1.17; O -1.11 0.95 -2.30; O -1.84 1.10 1.69; O -0.81 2.76 -0.13; O -2.72 -0.87 -0.48; O 2.87 0.23 -0.52; O -0.98 -2.21 1.87; In -0.18 2.36 1.98; O 2.07 -1.09 2.16; O 1.61 2.01 -2.19", "H's_wavenumbers_cm⁻¹": [1140, 931, 663], "formation_energy_eV": {"r²SCAN": 3.54, "HSE06": 3.44, "DD-PBE0": 3.78, "HISS": 4.02, "HSE06, relaxed": 3.46}, "of_which_the_images'_correction_in_r²SCAN_eV": 0.07, "a_lower_form_one_hop_away": {"hop": "H moves among the metals", "barrier_in_r²SCAN_eV": 0.96, "formation_energy_eV": {"r²SCAN": 2.87, "HSE06": 2.73, "DD-PBE0": 3.06, "HISS": 3.24, "HSE06, relaxed": 2.76}}, "to_add_for_a_free_energy_eV": {"for its O, against 0.2 bar of O₂": {"100 °C": -0.38}, "for its H, against 0.05 bar of H₂": {"100 °C": 0.28}, "note": "Those two gases can't be in equilibrium together. In H₂, water sets a far lower potential for O, which wasn't calculated."}}, {"charge": "0", "starting_structures": "11, of which 4 gave electrons to the conduction band", "hydrogen_is": "H on metal", "hydrogen": [{"nearest_O_Å": 2.666, "its_metals": "In at 1.90 Å (5 O), In at 2.16 Å (5 O), Hf at 2.32 Å (5 O)", "Bader_charge_e": -0.52}], "trapped_electrons": {"of_the_highest_filled_level": "In with 4 O has 25% (and gains 0.39 e), In with 5 O has 13% (and gains 0.19 e)", "closest_of_those_metals": "In–In at 3.10 Å, against 3.53 in the perfect film"}, "from_the_chosen_site_Å": 0.31, "film's_change": {"furthest_move": "O by 0.85 Å", "move_over_0.5_Å": "2 O", "bonds_broken": "1 In–O", "bonds_made": "1 In–O and 2 Zn–O"}, "trapped_electrons'_Kohn–Sham_level_eV": {"r²SCAN": -0.29, "HSE06": -0.8, "DD-PBE0": -1.48, "HISS": -1.34, "HSE06, relaxed": -0.85}, "formation_energy_eV": {"r²SCAN": 4.17, "HSE06": 3.97, "DD-PBE0": 3.99, "HISS": 4.27, "HSE06, relaxed": 3.96}}, {"charge": "−1", "starting_structures": "69, of which 25 gave electrons to the conduction band and 8 trapped their charge elsewhere in the film", "hydrogen_is": "H on metal", "hydrogen": [{"nearest_O_Å": 2.657, "its_metals": "In at 1.91 Å (5 O), In at 2.17 Å (5 O), Hf at 2.32 Å (5 O)", "Bader_charge_e": -0.53}], "trapped_electrons": {"of_the_highest_filled_level": "In with 4 O has 24% (and gains 0.72 e), In with 5 O has 15% (and gains 0.38 e)", "closest_of_those_metals": "In–In at 2.79 Å, against 3.53 in the perfect film"}, "from_the_chosen_site_Å": 0.35, "film's_change": {"furthest_move": "O by 1.11 Å", "move_over_0.5_Å": "3 O and 1 In", "bonds_broken": "3 In–O and 1 Zn–O", "bonds_made": "2 In–O and 1 Zn–O"}, "atoms_within_3.5_Å_xyz": "H 0.00 0.00 0.00; In 1.07 0.54 -1.48; In 0.70 -1.88 0.85; Hf -1.80 1.44 -0.25; O -0.96 1.30 -2.11; O 1.98 -1.60 -0.84; O -2.83 -0.30 -0.25; O -1.73 1.42 1.89; O -0.97 -1.95 2.02; O 2.88 0.84 -0.38; O -0.63 3.17 0.00; O 2.10 -1.05 2.26; In 0.17 2.28 2.33; O -0.65 -3.14 -0.77; Zn -2.69 -1.48 1.32", "H's_wavenumbers_cm⁻¹": [1229, 1004, 607], "trapped_electrons'_Kohn–Sham_level_eV": {"r²SCAN": -0.55, "HSE06": -1.13, "DD-PBE0": -1.81, "HISS": -1.64, "HSE06, relaxed": -1.19}, "formation_energy_eV": {"r²SCAN": 4.17, "HSE06": 3.69, "DD-PBE0": 3.38, "HISS": 3.58, "HSE06, relaxed": 3.66}, "of_which_the_images'_correction_in_r²SCAN_eV": 0.04, "to_add_for_a_free_energy_eV": {"for its O, against 0.2 bar of O₂": {"100 °C": -0.38}, "for its H, against 0.05 bar of H₂": {"100 °C": 0.29}, "note": "Those two gases can't be in equilibrium together. In H₂, water sets a far lower potential for O, which wasn't calculated."}}], "level_(+1/−1)_from_the_conduction_edge_eV": {"r²SCAN": 0.32, "HSE06": 0.12, "DD-PBE0": -0.2, "HISS": -0.22, "HSE06, relaxed": 0.1}, "that_level_with_the_lower_forms_one_hop_away_eV": {"r²SCAN": 0.65, "HSE06": 0.48, "DD-PBE0": 0.16, "HISS": 0.17, "HSE06, relaxed": 0.45}, "stable_charge_at_the_conduction_edge,_before_any_hop": {"r²SCAN": "+1", "HSE06": "+1", "DD-PBE0": "−1", "HISS": "−1", "HSE06, relaxed": "+1"}, "those_methods_agree_on_it": false, "formation_energy_of_this_site's_vacancy_with_no_H,_before_any_settling_elsewhere,_by_charge_eV": {"+2": {"r²SCAN": 3.89, "HSE06": 4.03, "DD-PBE0": 4.69, "HISS": 5.25, "HSE06, relaxed": 4.08}, "0": {"r²SCAN": 4.04, "HSE06": 3.82, "DD-PBE0": 3.84, "HISS": 4.29, "HSE06, relaxed": 3.81}}, "energy_of_filling_it_from_H₂,_for_each_H,_with_electrons_at_the_conduction_edge_eV": {"from charge 0 to +1": {"r²SCAN": -0.5, "HSE06": -0.37, "DD-PBE0": -0.06, "HISS": -0.28, "HSE06, relaxed": -0.35}, "from charge +2 to +1": {"r²SCAN": -0.35, "HSE06": -0.58, "DD-PBE0": -0.91, "HISS": -1.23, "HSE06, relaxed": -0.62}}, "notes": ["At charge 0, in r²SCAN, the highest filled level lies over the conduction edge or within 0.6 eV of it, so in a larger cell the band may take its electrons.", "In DD-PBE0 and HISS, the other charge is the stable one after that hop."], "note_on_the_runs": "A run of rough relaxations has up to four, with the time of all and the steps of the longest.", "run_times": ["rough r²SCAN relaxations of a search, in our DFT code, 53 runs (145 atoms): 49 to 1,958 s each on 4 vCPUs (AMD EPYC, AMD EPYC 9755, Intel Xeon).", "relaxations with a learned potential, and not DFT, 2 runs (145 atoms): 5 to 6 s each on one shared H100.", "r²SCAN relaxation and single point, in our DFT code, 4 runs (145 atoms): 272 to 665 s each on 8 vCPUs (AMD EPYC, Intel Xeon).", "single points in HSE06, DD-PBE0, HISS, with the search for lower states, in our DFT code, 4 runs (145 atoms): 41 to 150 s each on one H100.", "HSE06 relaxation and single point, in our DFT code, 4 runs (145 atoms): 22 to 92 s each on one H100.", "r²SCAN force constants by finite differences, in our DFT code, 3 runs (145 atoms): 179 to 213 s each on 8 vCPUs (AMD EPYC, Intel Xeon).", "the molecule O₂ in each method, in our DFT code (2 atoms): 559 s on 8 vCPUs (Intel Xeon).", "the molecule H₂ in each method, in our DFT code (2 atoms): 128 s on 8 vCPUs (AMD EPYC).", "single points in r²SCAN, HSE06, DD-PBE0, HISS, with the search for lower states, in our DFT code (145 atoms): 115 s on one H100.", "single points in HSE06, with the search for lower states, in our DFT code (145 atoms): 39 s on one H100."]}